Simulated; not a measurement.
{"reaction": "In(NMe2)(OiPr)2 → In(NMe2)(OiPr) + OiPr", "what": "Loss of OiPr from (dimethylamido)diisopropoxoindium as a radical, in the gas", "ligands": {"NMe2": "dimethylamido", "OiPr": "isopropoxo"}, "about": "Each species is calculated as one uncharged molecule in vacuum, in its lowest form found, whatever its form in a real solid, liquid or vapour. Molecules are chosen to fill series, and some have never been made.", "series": ["Loss of OiPr from M(NMe2)(OiPr)2 as a radical, in the gas", "Loss of X from In(NMe2)X2 as a radical, in the gas", "Loss of OiPr from In(OiPr)2Z as a radical, in the gas", "Loss of OiPr from In(OiPr)ₙ(NMe2)₃₋ₙ as a radical, in the gas"], "method": {"program": "The DFT code, in Gaussian basis sets, with all electrons and scalar relativity (X2C).", "structures": "Shapes, conformers and spins were searched with the learned potential OrbMol-v2. The lowest few of each spin were then relaxed in PBE0-D3(BJ), which also gave the harmonic vibrations. That used x2c-TZVPPall on C and H, and the energies' basis on other atoms.", "energies": "Single points on those structures, each with a search for lower electronic states, in x2c-TZVPPall (quadruple zeta from K on) with added diffuse functions, and with no counterpoise correction. Open shells are unrestricted, and so is a singlet where that lowers it. Each species has the spin that is lowest in ωB97M-V, which is the main method. ωB97M(2) is a double hybrid.", "CCSD(T)": "On restricted Hartree–Fock orbitals, in x2c-TZVPPall, plus MP2's change on going to x2c-QZVPPall with added diffuse functions. Hf to Hg instead have cc-pwCVTZ-PP and cc-pwCVQZ-PP, with core potentials. The valence is correlated, with any shells just under it, and the rest is frozen. It isn't extrapolated to a complete basis.", "thermal_terms": "An ideal gas at 1 bar, of rigid rotors with PBE0-D3(BJ)'s unscaled harmonic vibrations. The entropy of modes under about 100 cm⁻¹ is damped by Grimme's formula. Only one conformer counts, so entropies and free energies of floppy molecules are rough. All the methods share these terms, and the spin–orbit shift.", "charges_and_bond_orders": "Intrinsic charges and spin populations come from the DFT code's own form of intrinsic atomic orbitals, and bond orders are Wiberg–Mayer indices in similar orbitals.", "spin_orbit_coupling": "Its shift is that of self-consistent two-component PBE0, in a triple-zeta basis with spin–orbit core potentials on heavy atoms. A light degenerate radical has its first-order lowering instead, and a free F, Cl or Br atom has its hydride's shift plus that lowering (an atom's from the DFT code's built-in PBE atom)."}, "check_against_measurements": "This reaction counts as unchecked, as the check had too few cases like it. On 36 measured main-group bond enthalpies (nearly all to H, halogens or alkyls, and none of them to Ga or In), ωB97M-V is off by a mean of 10 kJ/mol (3.1%), and passes the marks that were set beforehand.", "check_of_the_search": "Of 139 random reactions that were searched again, with 2.5 times the effort and other random starts, 0 of 263 species and 2 of 32 saddles came out over 4 kJ/mol lower. The largest fall in a barrier was 41 kJ/mol (13%). The reaction enthalpies moved by a mean of 0.1 kJ/mol (0.04%). That leaves out 1 whose repeat hadn't ended.", "products_less_reactants": {"enthalpy_at_298_K_kJ_per_mol": {"ωB97M-V": 306.0, "PBE0-D3(BJ)": 278.0, "r²SCAN-D4": 264.7, "ωB97M(2)": 312.5, "CCSD(T)": 312.4}, "agreement": "The 5 values agree on its sign. They span 48 kJ/mol, or 16% of ωB97M-V's.", "its_parts_kJ_per_mol": {"ωB97M-V electronic energy": 318.0, "spin–orbit shift": 0.0, "PBE0-D3(BJ) zero-point energy": -12.4, "heating to 298 K": 0.3}, "PBE0-D3(BJ)_entropy_at_298_K_J_per_mol_K": 200, "ωB97M-V_Gibbs_energy_at_1_bar_kJ_per_mol": {"298 K": 246, "500 K": 203, "700 K": 159}, "D3(BJ)_dispersion's_part_of_PBE0's_value_kJ_per_mol": 16.0}, "the_broken_bond_in_PBE0-D3(BJ)": {"ligand": "OiPr", "distances_Å": {"In–O": 1.989}, "bond_order": 0.76, "relaxed_force_constant_N_per_m": 271, "ligand's_intrinsic_charge_e": -0.43, "ligand's_Bader_charge_e": -0.61, "electronic_energy_to_part_the_unrelaxed_fragments_kJ_per_mol": 301, "their_relaxation_afterwards_kJ_per_mol": {"the rest": -9, "the ligand": -4}}, "ceilings_on_the_rate": {"method": "A rough ceiling, as no path was searched: the equilibrium constant, times the rate at which the two products would rejoin if every collision of hard spheres 5 Å across did so, and at most kT/h. A barrier to rejoining, a change of spin or the need to line up makes the real rate lower, perhaps by powers of ten. It's the forward rate alone, in the high-pressure limit, so a small molecule at a reactor's pressure can be far slower, and a surface far faster. The rates aren't checked against measurements, and an error of 10 kJ/mol changes one 8-fold at 300 °C. The methods share their entropies, whose error can be tenfold too, and isn't in the spread.", "200 °C": {"log10_of_the_rate_per_s": {"ωB97M-V": -13.3, "PBE0-D3(BJ)": -10.2, "r²SCAN-D4": -8.7, "ωB97M(2)": -14.0, "CCSD(T)": -14.0}, "spread_across_methods_in_powers_of_ten": 5.3, "in_ωB97M-V": {"set_by": "the products' parting", "ΔH_kJ_per_mol": 305, "log10_of_the_prefactor_of_exp(−ΔH/RT)_per_s": 20.4}}, "300 °C": {"log10_of_the_rate_per_s": {"ωB97M-V": -7.3, "PBE0-D3(BJ)": -4.8, "r²SCAN-D4": -3.5, "ωB97M(2)": -7.9, "CCSD(T)": -7.9}, "spread_across_methods_in_powers_of_ten": 4.4, "in_ωB97M-V": {"set_by": "the products' parting", "ΔH_kJ_per_mol": 304, "log10_of_the_prefactor_of_exp(−ΔH/RT)_per_s": 20.4}}, "400 °C": {"log10_of_the_rate_per_s": {"ωB97M-V": -3.1, "PBE0-D3(BJ)": -0.9, "r²SCAN-D4": 0.1, "ωB97M(2)": -3.6, "CCSD(T)": -3.6}, "spread_across_methods_in_powers_of_ten": 3.7, "in_ωB97M-V": {"set_by": "the products' parting", "ΔH_kJ_per_mol": 303, "log10_of_the_prefactor_of_exp(−ΔH/RT)_per_s": 20.4}}}, "species": [{"species": "In(NMe2)(OiPr)2", "name": "(dimethylamido)diisopropoxoindium", "formula": "C8H20InNO2", "spin": "singlet", "starts_relaxed": {"by the learned potential": 56, "by DFT, until clearly higher": 2}, "in_PBE0-D3(BJ)": {"bonds_to_the_centre": [{"ligand": "NMe2", "count": 1, "distances_Å": {"In–N": 2.001}, "bond_order": 0.91, "relaxed_force_constant_N_per_m": 293, "ligand's_intrinsic_charge_e": -0.31}, {"ligand": "OiPr", "count": 2, "distances_Å": {"In–O": 1.986}, "bond_order": 0.79, "relaxed_force_constant_N_per_m": 282, "ligand's_intrinsic_charge_e": -0.44}], "angles_degrees": {"N–In–O": [111, 134], "O–In–O": [115]}, "centre's_charge_e": {"intrinsic": 1.19, "Bader": 1.74}, "dipole_moment_D": 1.95, "highest_filled_level_eV": -6.09, "orbital_gap_eV": 4.98, "zero_point_energy_kJ_per_mol": 726.0, "entropy_at_298_K_J_per_mol_K": 567, "strongest_harmonic_infrared_bands_[cm⁻¹,km/mol]": [[1003, 269], [1194, 185], [2966, 266], [2994, 160], [3107, 149]], "atoms_Å": "In 0.000 0.000 0.000; C 1.362 -1.394 -2.253; N 0.095 -0.875 -1.797; C -0.943 -0.978 -2.783; H 1.284 -2.459 -2.517; H 2.126 -1.297 -1.481; H 1.719 -0.864 -3.149; H -1.891 -0.586 -2.414; H -0.693 -0.422 -3.700; H -1.114 -2.024 -3.077; C 1.741 1.955 2.221; C 1.968 0.454 2.201; C 1.115 -0.252 3.241; O 1.761 -0.082 0.915; H 1.995 2.384 3.193; H 2.355 2.440 1.460; H 0.688 2.180 2.023; H 3.025 0.261 2.432; H 1.287 -1.329 3.203; H 1.347 0.098 4.249; H 0.054 -0.056 3.055; C -2.815 1.908 -0.659; C -2.765 1.025 0.575; C -3.436 -0.317 0.346; O -1.449 0.871 1.047; H -2.286 1.433 -1.494; H -2.338 2.868 -0.457; H -3.842 2.091 -0.982; H -3.305 1.541 1.381; H -2.927 -0.870 -0.452; H -4.481 -0.199 0.051; H -3.398 -0.919 1.255"}}, {"species": "In(NMe2)(OiPr)", "name": "(dimethylamido)(isopropoxo)indium", "formula": "C5H13InNO", "spin": "doublet", "⟨S²⟩_in_ωB97M-V": 0.766, "starts_relaxed": {"by the learned potential": 36, "by DFT, until clearly higher": 2}, "in_PBE0-D3(BJ)": {"bonds_to_the_centre": [{"ligand": "NMe2", "count": 1, "distances_Å": {"In–N": 2.135}, "bond_order": 0.87, "relaxed_force_constant_N_per_m": 70, "ligand's_intrinsic_charge_e": -0.2}, {"ligand": "OiPr", "count": 1, "distances_Å": {"In–O": 2.031}, "bond_order": 0.79, "relaxed_force_constant_N_per_m": 209, "ligand's_intrinsic_charge_e": -0.45}], "angles_degrees": {"N–In–O": [101]}, "centre's_charge_e": {"intrinsic": 0.64, "Bader": 0.98}, "centre's_intrinsic_spin_population": 0.45, "dipole_moment_D": 1.44, "highest_filled_level_eV": -5.78, "orbital_gap_eV": 2.56, "zero_point_energy_kJ_per_mol": 465.6, "entropy_at_298_K_J_per_mol_K": 467, "strongest_harmonic_infrared_bands_[cm⁻¹,km/mol]": [[1007, 71], [1196, 186], [1345, 90], [2965, 370], [3104, 123]], "atoms_Å": "In 0.000 0.000 0.000; C -0.267 2.575 1.740; N -0.845 1.283 1.483; C -1.250 0.620 2.699; H -1.025 3.227 2.198; H 0.063 3.046 0.813; H 0.587 2.549 2.434; H -1.649 -0.372 2.479; H -0.443 0.523 3.441; H -2.048 1.206 3.177; C -1.435 -2.424 -2.237; C -1.284 -2.708 -0.751; C -0.029 -3.518 -0.466; O -1.330 -1.535 0.004; H -1.501 -3.347 -2.818; H -2.333 -1.833 -2.419; H -0.570 -1.858 -2.599; H -2.151 -3.312 -0.437; H 0.067 -3.702 0.605; H -0.045 -4.480 -0.984; H 0.857 -2.969 -0.803"}}, {"species": "OiPr", "name": "isopropoxyl radical", "formula": "C3H7O", "smiles": "CC(C)[O]", "spin": "doublet", "⟨S²⟩_in_ωB97M-V": 0.754}], "run_times": ["search over shapes, conformers and spins, with the learned potential OrbMol-v2, 3 runs (11 to 32 atoms): 14 to 615 s each on 4 vCPUs (AMD EPYC).", "PBE0-D3(BJ) relaxations and vibrations, in the DFT code (32 atoms): 397 s on 16 vCPUs (AMD EPYC).", "single points in four functionals, with PBE0's charges and bond orders, in the DFT code (32 atoms): 237 s on 16 vCPUs (AMD EPYC).", "PBE0-D3(BJ) relaxations and vibrations, in the DFT code (21 atoms): 716 s on 8 vCPUs (AMD EPYC).", "single points in four functionals, with PBE0's charges and bond orders, in the DFT code (21 atoms): 131 s on 8 vCPUs (AMD EPYC).", "PBE0-D3(BJ) relaxations and vibrations, in the DFT code (11 atoms): 35 s on 4 vCPUs (AMD EPYC).", "single points in four functionals, with PBE0's charges and bond orders, in the DFT code (11 atoms): 49 s on 4 vCPUs (AMD EPYC).", "PBE0 single points without and with spin–orbit coupling, in the DFT code (32 atoms): 24 s on 16 vCPUs (AMD EPYC).", "CCSD(T) in a triple-zeta basis, and MP2 in a quadruple-zeta one, in the DFT code, 2 runs (21 to 32 atoms): 57 to 103 s each on one H200.", "PBE0 single points without and with spin–orbit coupling, in the DFT code (21 atoms): 103 s on 8 vCPUs (Intel Xeon).", "PBE0 single points without and with spin–orbit coupling, in the DFT code (11 atoms): 33 s on 4 vCPUs (AMD EPYC).", "CCSD(T) in a triple-zeta basis, and MP2 in a quadruple-zeta one, in the DFT code (11 atoms): 95 s on 8 vCPUs (AMD EPYC).", "PBE0-D3(BJ) single points of the two unrelaxed fragments, in the DFT code (21 atoms): 21 s on 8 vCPUs (AMD EPYC)."]}